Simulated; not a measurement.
{"formula": "KFe3(SeO4)2(OH)6", "space_group": "R-3m", "property": "surface energy and band edges", "of": {"face": "(0 0 0 1)", "terminations": ["O, with K at 1.26 Å, Se at 1.63 Å, 3 O at 2.19 Å and 3 H at 3.30 Å beneath it as cut", "O, with Se at 1.63 Å, 3 O at 2.19 Å and 3 H at 3.30 Å beneath it as cut"]}, "method": {"name": "r²SCAN+U (U = 2.5 eV on Fe) on a slab", "program": "dft"}, "notes": ["The cut isn't flat, but goes round some atoms.", "The cut breaks 12.6 K–O (2.89 to 2.93 Å) bonds per nm², besides 12.6 H···O (1.94 Å) hydrogen bonds, for the two new faces together.", "The slab's two sides differ, so its energy and stress are their means, and any pair of numbers is in the order of the terminations.", "With a U, the d or f electrons at a face may have several states, and no other was sought.", "The slab is bare and stoichiometric. A learned potential (PET-OMat) chose its cut.", "The remaining notes are on the crystal's structure and ground state.", "In our tests on oxides, the gap in r²SCAN with a U missed measured ones by 0.5 eV on average, and was about as often too wide as too narrow.", "r²SCAN+U can choose the wrong magnetic order, or give one to a crystal that really has none."], "caution": "Some of these results are doubtful; see the notes after them.", "values": {"mean_surface_energy_J_per_m2": null, "ionisation_energy_eV": null, "electron_affinity_eV": null}, "structure": {"cell": {"a": 7.427, "c": 17.516}, "sites": [["K", "3a", 0, 0, 0], ["Fe", "9d", 0.5, 0, 0.5], ["H", "18h", 0.1383, 0.8617, 0.55], ["Se", "6c", 0, 0, 0.312], ["O", "6c", 0, 0, 0.4052], ["O", "18h", 0.121, 0.879, 0.7199], ["O", "18h", 0.1258, 0.8742, 0.1393]], "relaxed_in": "r²SCAN+U (U = 2.5 eV on Fe)", "starting_structure": "a measured one from the Crystallography Open Database", "slab": {"atoms": 78, "thickness_A": 17.5, "surface_cell": {"a": 7.43, "b": 7.43, "gamma": 120.0}}}, "ground_state": {"method": "r²SCAN+U", "program": "dft", "energy_above_hull_meV_per_atom": 0, "magnetic_order": "ferrimagnetic", "kind_of_order_is_decided_in_this_method": false}, "notes_on_the_results": {"notes": ["Those differ slightly, which adds to the error of any difference between the runs, and can by itself fail a check.", "As cut, the slab has an electric field inside, from a polar cut or from charge that passes between its sides, and it wasn't relaxed. Another termination of this face needn't have one. Such a field tilts a slab's levels, and makes its energy depend on its thickness. So its figures are unreliable, and none is given as a value.", "The remaining notes are on the crystal's structure and ground state.", "The magnetic order is undecided, since the lowest states are too close to rank with confidence.", "The gap depends on the order: in r²SCAN+U and on the same k-points, another state, with opposed spins and no net moment, has a gap that is 0.34 eV wider.", "A non-collinear magnetic order, of which none was calculated, is likely to be lower.", "In its magnetic order, a distortion shifts atoms by up to 0.01 Å, which is averaged out in the structure that is given."], "on_the_method": {"known_error": "None applies, since it gives no value."}}, "run_times": {"this_property": ["The learned potential PET-OMat, first guess at the structure, which DFT may not use (26 atoms): 10 s on 4 vCPUs (AMD EPYC).", "The learned potential PET-OMat, screening and relaxations of candidate slabs, 6 runs: from 8 s (at most 96 atoms) to 11 min (at most 200 atoms, 7 faces) on 16 vCPUs (AMD EPYC), summing to 27 min.", "r²SCAN+U single point (78 atoms, 9 k-points, spin-polarised, cell with vacuum): 23 min on 16 vCPUs (AMD EPYC).", "r²SCAN+U single point, 15 runs (spin-polarised): from 9 s (26 atoms, 45 k-points) to 7.5 min (156 atoms, 6 k-points, cell with vacuum) on 16 vCPUs (AMD EPYC), summing to 27 min.", "r²SCAN+U single point (156 atoms, 40 k-points, spin-polarised, cell with vacuum): 17 min on 32 vCPUs (AMD EPYC).", "r²SCAN+U relaxation in a fixed cell, 4 runs (spin-polarised, cell with vacuum): from 76 s (52 atoms, 9 k-points, 7 steps) to 6.6 min (130 atoms, 6 k-points, 6 steps) on 16 vCPUs (AMD EPYC), summing to 12 min.", "r²SCAN+U single point with band energies, 2 runs (spin-polarised, cell with vacuum): 2.2 min (78 atoms, 9 k-points, bands at 20 k-points) and 4.2 min (130 atoms, 6 k-points, bands at 14 k-points) on 16 vCPUs (AMD EPYC).", "r²SCAN+U single point with band energies (26 atoms, 3×3×3 k-mesh, bands at 1 k-point, spin-polarised): 13 s on 4 vCPUs (AMD EPYC).", "HSE06 single point with band energies (26 atoms, 3×3×3 k-mesh, bands at 5 k-points, spin-polarised): 61 s on 16 vCPUs (AMD EPYC).", "HSE06 single point (52 atoms, 4 k-points, spin-polarised, cell with vacuum): 2.1 min on 16 vCPUs (AMD EPYC).", "Together these used 35 vCPU-hours.", "These runs were for 4 cuts of its faces together."]}}